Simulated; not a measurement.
{"material": "amorphous SiO₂/largely crystalline HfO₂ with an oxide layer of 75% Lu and 25% Ti", "family": "dipole layers between amorphous silica and largely crystalline hafnia", "design": {"dopant": "Lu", "codopant": "Ti", "share": 25}, "added_cations_1e14_per_cm2": {"Lu": 5.44, "Ti": 1.81}, "method": "Learned potentials made this structure. NEP89 quenched the two films, and PET-MAD relaxed them, and then, with every mass set to 25 u, melted the middle of the stack at 5000 K, held it at 3200 K for 4.5 ps, cooled it to 1400 K in 9 ps and then to 100 K, and relaxed it. r²SCAN at 500 eV (PAW, Γ point, dipole correction) then relaxed it for up to 12 steps, towards 0.12 eV/Å. Atoms tagged 0 stayed where the potentials put them, and those tagged 2 moved as one body. The undoped stacks' and crystalline oxides' values were calculated beforehand in the DFT code, with the same PAW files. A threshold shift is the vacuum step of a blank, which is the same stack with a layer of HfO₂, less this stack's.", "check_against_measurements": "This method missed its check: for six elements, differences between mean shifts were 0.32 V off, where 0.25 was allowed and predicting no change gives 0.44. That supports a large change's direction, and not its size. The other quantities are unchecked. No measured shift was compared for Lu. Measured with Ti alone, in other stacks: about +0.25 V for 1 nm of its oxide (Maeng et al., Applied Physics Letters 96, 082905, 2010).", "limits": "There is no silicon channel, gate metal or fixed charge, and the layer was put at the interface by hand. The potentials have no explicit long-range electrostatics. PET-MAD's energies favour large dipoles more than r²SCAN's do, so it probably exaggerates differences between layers. The slab's free faces can set its gap. The melt's height is fixed by an assumed volume for each oxide, which the added thickness mostly repeats.", "note": "This is one small glass. Its step scatters from glass to glass by 0.6 to 1.2 V, depending on the layer, so only the mean of many is a prediction. A state's shares are as the DFT code divides it among the atoms, and another division would give other shares.", "zero_of_the_shifts": "The blank only adds HfO₂ to HfO₂, which should shift nothing, yet its vacuum step lies 0.26 ± 0.05 V from that of the stack with no layer, for an unknown cause. So the zero of these shifts is unsure by about that much, and those from the blank were mostly more negative than the measured ones. This layer's mean shift is negative from the blank and positive from the stack with no layer, so the calculation doesn't show which way it moves a threshold.", "threshold_shift_of_all_cells_V": {"mean": -0.221, "standard_error": 0.071, "cells": 128, "mean_from_the_stack_with_no_layer": 0.044}, "r2SCAN": {"vacuum_step_hafnia_less_silica_eV": -1.68, "slab_gap_eV": 3.684, "highest_filled_state_shares": {"O": 0.92, "Si": 0.02, "Hf": 0.0, "Lu": 0.05, "Ti": 0.0}, "lowest_empty_state_shares": {"O": 0.24, "Si": 0.01, "Hf": 0.03, "Lu": 0.03, "Ti": 0.69}, "threshold_shift_V": 0.664, "largest_force_left_eV_per_angstrom": 0.043, "dopants": {"Lu": {"effective_coordination_number": 5.11, "oxygen_bond_angstrom": 2.204, "share_of_its_oxygens_on_Si": 0.72, "share_of_its_oxygens_on_Hf": 0.34}, "Ti": {"effective_coordination_number": 3.9, "oxygen_bond_angstrom": 1.816, "share_of_its_oxygens_on_Si": 0.25, "share_of_its_oxygens_on_Hf": 0.5}}, "Si_O_Si_bridges": 38, "oxygens_on_one_Si": 20, "O_O_bonds": 0}, "structure_from_the_learned_potentials": {"cell_angstrom": [10.5, 10.5, 29.0], "elements": "O Si O O O Si Si Si Si O O Si O O O O Si O O O O O O Si O Si O O O O O Si O O O O Si O O Si O O Si O Si Si O O O Si Si Si Si O Si Si O Si O O O Si Si O O O O O O O O O O Hf O O O Hf Hf Hf O O O Hf O O O O Hf Hf Hf Hf O Hf Hf O O O O O Hf Hf O O O Hf Hf Hf O O O O O O O Hf O O O O O O O Hf O O Hf Hf Hf O O Hf O O O O Hf O O O O O O Hf Lu Lu O O O Lu O O O O Lu O Ti O O O Lu Lu Ti O O", "tags": "100111011111110000011000110101110111101010111000010100011101000001110001222211122121211111112122112221212221222211121112211212122111221122112212111111111111111111111", "positions_angstrom": [[7.508, 5.702, 15.39], [4.524, 10.298, 5.841], [1.972, 4.996, 6.387], [3.481, 9.89, 10.277], [2.174, 4.965, 11.657], [4.632, 8.781, 10.91], [3.104, 3.962, 6.957], [3.473, 6.25, 16.091], [7.221, 7.303, 15.723], [0.701, 8.262, 10.671], [7.403, 7.617, 11.436], [0.679, 8.89, 12.196], [1.698, 0.715, 14.44], [5.248, 9.403, 12.358], [4.598, 0.019, 7.479], [3.506, 0.895, 5.178], [0.924, 6.164, 6.852], [7.426, 4.479, 6.234], [9.435, 8.549, 8.551], [1.937, 8.563, 13.226], [7.412, 7.887, 14.243], [1.912, 10.171, 6.782], [0.801, 6.593, 8.421], [9.848, 1.529, 6.185], [9.839, 8.36, 12.985], [8.136, 6.22, 11.233], [3.828, 8.836, 5.617], [6.441, 10.481, 14.536], [4.62, 3.964, 6.29], [0.552, 0.013, 12.129], [4.166, 3.415, 11.598], [10.35, 7.49, 9.457], [3.237, 8.404, 8.135], [4.645, 1.408, 13.308], [6.193, 3.658, 13.57], [8.695, 5.489, 12.603], [2.631, 8.774, 14.71], [7.57, 10.186, 7.434], [7.289, 2.465, 9.88], [2.565, 8.672, 6.661], [7.457, 0.693, 11.965], [9.697, 3.078, 6.592], [5.098, 10.376, 13.663], [4.606, 5.178, 15.786], [4.845, 3.011, 13.055], [2.15, 1.126, 6.06], [9.974, 0.565, 7.498], [9.91, 5.659, 6.468], [6.497, 2.114, 6.821], [2.579, 3.625, 12.365], [7.138, 0.727, 6.25], [8.247, 1.483, 10.805], [8.919, 4.444, 6.94], [8.658, 4.427, 8.558], [4.135, 9.626, 8.764], [7.357, 4.008, 9.429], [5.508, 9.034, 9.519], [0.753, 1.224, 13.202], [6.092, 4.233, 8.436], [4.184, 7.26, 11.007], [2.488, 2.455, 6.956], [8.942, 10.105, 8.316], [6.124, 3.7, 6.893], [1.508, 7.546, 6.178], [8.492, 1.073, 5.406], [7.122, 5.077, 10.617], [8.804, 0.303, 9.784], [9.389, 6.45, 10.219], [3.309, 4.565, 8.422], [6.03, 0.002, 5.305], [0.724, 1.404, 5.328], [1.505, 2.447, 12.406], [3.59, 2.682, 22.004], [5.34, 3.799, 22.286], [0.093, 5.209, 21.804], [5.333, 5.17, 23.755], [8.907, 4.252, 20.134], [7.118, 0.214, 19.678], [7.095, 5.065, 19.648], [7.093, 1.216, 23.395], [7.09, 10.46, 21.813], [5.264, 1.295, 19.864], [1.839, 10.42, 23.767], [6.304, 4.144, 15.768], [7.087, 7.933, 21.996], [5.317, 3.95, 20.135], [1.827, 9.274, 20.091], [8.931, 9.278, 20.133], [1.789, 8.117, 18.408], [3.544, 0.142, 19.712], [0.131, 5.37, 19.661], [1.82, 2.704, 18.479], [3.578, 5.21, 21.804], [5.182, 2.621, 18.334], [8.843, 3.798, 22.289], [8.836, 5.173, 23.756], [1.852, 1.342, 19.995], [3.41, 3.484, 13.844], [8.845, 10.42, 23.765], [5.34, 10.421, 23.768], [5.337, 9.051, 22.296], [3.618, 5.37, 19.652], [3.587, 10.458, 21.812], [5.272, 9.28, 20.174], [0.092, 2.683, 22.006], [3.583, 6.461, 23.389], [1.84, 3.8, 22.292], [10.474, 0.326, 19.689], [0.092, 10.461, 21.808], [0.086, 7.935, 21.999], [5.344, 2.363, 23.815], [1.832, 7.613, 23.819], [8.76, 1.29, 19.806], [6.568, 4.155, 17.831], [3.431, 1.424, 17.891], [3.591, 1.214, 23.395], [0.38, 4.276, 17.941], [5.362, 6.456, 19.538], [8.154, 6.62, 19.179], [1.843, 2.363, 23.822], [5.338, 7.611, 23.817], [8.705, 7.649, 16.358], [5.221, 2.408, 16.138], [7.085, 6.464, 23.385], [10.086, 4.616, 14.777], [7.083, 5.209, 21.8], [5.284, 8.12, 18.428], [8.838, 9.051, 22.292], [0.092, 1.212, 23.396], [0.334, 1.451, 17.94], [2.008, 6.586, 19.802], [8.924, 8.211, 18.306], [7.094, 2.684, 22.002], [8.833, 7.613, 23.816], [6.727, 1.244, 17.832], [1.742, 4.058, 20.125], [1.836, 9.051, 22.292], [3.586, 7.934, 22.005], [3.532, 3.96, 18.236], [0.08, 6.939, 18.354], [1.837, 5.171, 23.766], [8.841, 2.364, 23.822], [7.064, 9.155, 18.327], [0.086, 6.465, 23.389], [0.217, 0.314, 16.147], [3.334, 1.693, 15.477], [3.47, 6.782, 17.673], [9.229, 2.531, 11.54], [1.937, 5.691, 15.913], [7.765, 9.228, 12.659], [3.602, 9.246, 18.209], [9.957, 1.631, 14.068], [0.124, 9.45, 18.088], [3.524, 7.456, 15.016], [8.711, 3.303, 13.416], [1.721, 2.839, 16.216], [7.232, 1.04, 16.029], [1.637, 9.014, 15.981], [7.792, 2.675, 15.422], [3.864, 9.936, 14.652], [3.744, 5.344, 10.268], [9.339, 6.627, 14.23], [0.766, 4.37, 16.122], [8.656, 0.062, 16.207], [5.934, 7.576, 16.596]]}, "structure_after_r2SCAN": {"cell_angstrom": [10.5, 10.5, 29.0], "elements": "O Si O O O Si Si Si Si O O Si O O O O Si O O O O O O Si O Si O O O O O Si O O O O Si O O Si O O Si O Si Si O O O Si Si Si Si O Si Si O Si O O O Si Si O O O O O O O O O O Hf O O O Hf Hf Hf O O O Hf O O O O Hf Hf Hf Hf O Hf Hf O O O O O Hf Hf O O O Hf Hf Hf O O O O O O O Hf O O O O O O O Hf O O Hf Hf Hf O O Hf O O O O Hf O O O O O O Hf Lu Lu O O O Lu O O O O Lu O Ti O O O Lu Lu Ti O O", "tags": "100111011111110000011000110101110111101010111000010100011101000001110001222211122121211111112122112221212221222211121112211212122111221122112212111111111111111111111", "positions_angstrom": [[7.574, 5.605, 15.075], [4.524, 10.298, 5.841], [1.972, 4.996, 6.387], [3.557, 9.846, 10.302], [2.478, 4.934, 11.479], [4.751, 8.712, 10.819], [3.104, 3.962, 6.957], [3.524, 6.124, 15.721], [7.246, 7.199, 15.356], [0.752, 8.235, 10.54], [7.471, 7.709, 11.209], [0.758, 8.896, 12.017], [1.833, 0.609, 14.118], [5.432, 9.334, 12.213], [4.598, 0.019, 7.479], [3.506, 0.895, 5.178], [0.924, 6.164, 6.852], [7.426, 4.479, 6.234], [9.435, 8.549, 8.551], [2.06, 8.561, 12.954], [7.452, 7.801, 13.9], [1.912, 10.171, 6.782], [0.801, 6.593, 8.421], [9.848, 1.529, 6.185], [9.946, 8.378, 12.856], [8.119, 6.264, 11.106], [3.828, 8.836, 5.617], [6.544, 10.353, 14.382], [4.62, 3.964, 6.29], [0.583, 0.006, 11.877], [4.322, 3.195, 11.324], [10.349, 7.472, 9.4], [3.237, 8.404, 8.135], [4.764, 1.262, 13.11], [6.321, 3.536, 13.285], [8.669, 5.5, 12.442], [2.723, 8.685, 14.443], [7.57, 10.186, 7.434], [7.265, 2.475, 9.876], [2.565, 8.672, 6.661], [7.62, 0.892, 12.039], [9.697, 3.078, 6.592], [5.208, 10.256, 13.52], [4.668, 5.063, 15.44], [4.992, 2.838, 12.786], [2.15, 1.126, 6.06], [9.974, 0.565, 7.498], [9.91, 5.659, 6.468], [6.497, 2.114, 6.821], [2.77, 3.529, 12.091], [7.138, 0.727, 6.25], [8.321, 1.538, 10.736], [8.919, 4.444, 6.94], [8.658, 4.427, 8.558], [4.135, 9.626, 8.764], [7.363, 4.011, 9.414], [5.548, 9.003, 9.405], [0.884, 1.208, 12.93], [6.092, 4.233, 8.436], [4.337, 7.199, 10.952], [2.488, 2.455, 6.956], [8.942, 10.105, 8.316], [6.124, 3.7, 6.893], [1.508, 7.546, 6.178], [8.492, 1.073, 5.406], [7.034, 5.142, 10.533], [8.759, 0.26, 9.798], [9.403, 6.406, 10.132], [3.309, 4.565, 8.422], [6.03, 0.002, 5.305], [0.724, 1.404, 5.328], [1.647, 2.398, 12.11], [3.604, 2.56, 21.607], [5.354, 3.677, 21.888], [0.107, 5.087, 21.406], [5.347, 5.048, 23.357], [8.928, 4.142, 19.744], [7.147, 0.093, 19.309], [7.129, 4.983, 19.268], [7.106, 1.094, 22.998], [7.104, 10.337, 21.416], [5.284, 1.177, 19.508], [1.852, 10.298, 23.37], [6.374, 4.059, 15.448], [7.101, 7.811, 21.599], [5.342, 3.84, 19.751], [1.848, 9.161, 19.696], [8.95, 9.16, 19.749], [1.809, 8.019, 18.0], [3.573, 0.025, 19.322], [0.136, 5.28, 19.259], [1.854, 2.603, 18.124], [3.592, 5.088, 21.406], [5.231, 2.526, 18.001], [8.857, 3.676, 21.891], [8.85, 5.05, 23.358], [1.892, 1.236, 19.629], [3.574, 3.344, 13.576], [8.859, 10.298, 23.368], [5.354, 10.298, 23.371], [5.351, 8.928, 21.898], [3.635, 5.27, 19.26], [3.601, 10.336, 21.414], [5.292, 9.158, 19.787], [0.106, 2.561, 21.609], [3.597, 6.339, 22.992], [1.854, 3.678, 21.895], [10.506, 0.221, 19.317], [0.105, 10.338, 21.41], [0.1, 7.812, 21.602], [5.358, 2.241, 23.417], [1.846, 7.491, 23.421], [8.792, 1.163, 19.474], [6.619, 4.059, 17.49], [3.477, 1.316, 17.534], [3.605, 1.091, 22.998], [0.431, 4.188, 17.562], [5.386, 6.348, 19.148], [8.216, 6.515, 18.804], [1.856, 2.24, 23.425], [5.352, 7.488, 23.42], [8.724, 7.565, 16.002], [5.329, 2.308, 15.83], [7.099, 6.341, 22.987], [10.128, 4.541, 14.465], [7.096, 5.087, 21.402], [5.308, 8.011, 18.04], [8.852, 8.929, 21.894], [0.106, 1.089, 22.998], [0.343, 1.383, 17.604], [2.024, 6.475, 19.396], [8.96, 8.126, 17.928], [7.108, 2.562, 21.604], [8.847, 7.49, 23.418], [6.818, 1.186, 17.54], [1.751, 3.955, 19.74], [1.85, 8.929, 21.895], [3.599, 7.811, 21.608], [3.565, 3.85, 17.858], [0.106, 6.846, 17.947], [1.85, 5.049, 23.368], [8.855, 2.241, 23.424], [7.084, 9.053, 17.937], [0.1, 6.342, 22.991], [0.301, 0.269, 15.808], [3.436, 1.595, 15.198], [3.498, 6.661, 17.293], [9.394, 2.6, 11.274], [1.995, 5.56, 15.516], [7.886, 9.282, 12.482], [3.636, 9.137, 17.816], [10.124, 1.646, 13.835], [0.152, 9.364, 17.709], [3.588, 7.338, 14.662], [8.766, 3.245, 13.177], [1.765, 2.695, 15.872], [7.343, 0.986, 15.764], [1.695, 8.88, 15.689], [7.906, 2.612, 15.178], [3.966, 9.823, 14.488], [4.136, 5.272, 10.14], [9.467, 6.583, 14.02], [0.828, 4.234, 15.759], [8.76, -0.026, 15.873], [5.956, 7.447, 16.226]]}, "run_times": ["melt and quench of 2 cells with the learned potential PET-MAD, 64 runs (165 atoms): 2,186 to 5,502 s each on 4 vCPUs (AMD EPYC, Intel Xeon).", "r²SCAN relaxation, 128 runs (165 atoms): 105 to 862 s each on 16 vCPUs (AMD EPYC, Intel Xeon).", "HSE06 single point, 4 runs (165 atoms): 472 to 562 s each on 16 vCPUs (AMD EPYC)."]}